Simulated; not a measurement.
{"formula": "YAgOS", "space_group": "Pcca", "property": "relaxed structure and formation energy", "method": {"name": "r²SCAN", "program": "dft", "known_error": "On compounds other than oxides and halides in our tests, it missed measured formation enthalpies by 0.06 eV per atom and volumes by 1.6% on average. Its competing phases and elements may have used any of our builds. Put on one zero, their energies agreed within 0.13 meV per atom in nine of ten, but about one magnetic run in fifty ended in another state."}, "notes": ["The hull is built from a list of measured and predicted phases of these elements, in the same method. Most of those were relaxed by a learned potential and then loosely by DFT, which in a few left the potential's cell as it was.", "In our tests the cohesive energies of 22 transition metals missed by 0.4 eV per atom on average, and a compound carries its elements' errors in proportion.", "Our list of phases has no other structure of this formula, so none was compared.", "r²SCAN puts Cu's and Ag's filled d levels too high, so such a compound's gap is typically 0.6 to 1.1 eV too narrow, and can close."], "structure": {"cell": {"a": 5.407, "b": 9.302, "c": 5.518}, "sites": [["Ag", "4d", 0.25, 0, 0.1328], ["Y", "4c", 0, 0.3796, 0.25], ["O", "4e", 0.25, 0.5, 0.001], ["S", "4c", 0, 0.787, 0.25]], "relaxed_in": "r²SCAN", "before_relaxation": {"source": "a calculated one from the Open Quantum Materials Database", "space_group": "Pba2", "cell": {"a": 5.488, "b": 5.524, "c": 9.164}, "sites": [["Ag", "4c", 0.2014, 0.1731, 0], ["Y", "2a", 0, 0, 0.3691], ["Y", "2b", 0, 0.5, 0.6145], ["O", "4c", 0.2491, 0.2495, 0.4896], ["S", "2a", 0, 0, 0.7764], ["S", "2b", 0, 0.5, 0.1953]]}}, "values": {"formation_energy_eV_per_atom": -2.193, "energy_above_hull_meV_per_atom": 52, "cohesive_energy_eV_per_atom": 5.39, "band_gap_eV": 2.62, "gap_is_direct": false, "least_direct_gap_eV": 2.67, "density_g_per_cm3": 5.86, "volume_Å3_per_atom": 17.35, "magnetic_order": "none", "dimensions_of_bonding": 3, "is_polar": false, "nearest_neighbours_Å": {"Y–O": 2.23, "Ag–S": 2.48}, "neighbours": {"Ag": "4 S (2 at 2.48 and 2 at 3.20 Å) and 6 Ag (2 at 2.76, 2 at 3.00 and 2 at 3.08 Å)", "Y": "4 O (2 at 2.23 and 2 at 2.24 Å) and 4 S (2 at 3.12 and 2 at 3.16 Å) [1 more S at 3.79 Å]", "O": "4 Y (2 at 2.23 and 2 at 2.24 Å)", "S": "4 Ag (2 at 2.48 and 2 at 3.20 Å, the nearest two 74° apart) and 4 Y (2 at 3.12 and 2 at 3.16 Å)"}, "shortest_distances_of_other_pairs_Å": {"Y–Y": 3.51, "Ag–Y": 3.84}, "lowest_mixture_of_other_formulas": [{"formula": "Y2O2S", "space_group": "P-3m1", "share_of_atoms": 0.625, "formation_energy_eV_per_atom": -3.516, "structure_is_from": "the Materials Project"}, {"formula": "Ag2S", "space_group": "Cmcm", "share_of_atoms": 0.375, "formation_energy_eV_per_atom": -0.125, "structure_is_from": "the Materials Project"}], "energy_above_that_mixture_meV_per_atom": 52}, "notes_on_the_results": {"notes": ["DFT reaches this structure both by itself and after a learned potential has taken the relaxation's first steps. No distortion of lower symmetry was looked for, except any that an order of spins or orbitals brings, so the crystal may be unstable against one.", "The crystal's relaxation began in space group Pba2 with 16 atoms in the primitive cell, and ended within 0.03 Å of the higher symmetry of space group Pcca.", "Through its 4 S, Ag shares edges with 4 Ag and 4 Y, and corners with 4 Ag (Ag–S–Ag 74 to 103°) and 8 Y. Through its 4 O and 4 S, Y shares faces with 4 Y, edges with 4 Ag and 4 Y, and corners with 8 Ag and 4 Y.", "The formation energy is relative to fcc Ag, hcp Y (ferromagnetic in r²SCAN, unlike the real metal; the moments lower that metal by about 40 meV per Y atom), O₂ molecules and orthorhombic S₈.", "No moments survive from a start with parallel spins.", "The band gap is indirect, from the zone-boundary point k = (0, 0.5, 0) to Γ. The least direct gap lies at Γ. Here k is in the reciprocal axes of the conventional cell."]}, "run_times": {"relaxation_and_ground_state": ["The learned potential PET-MAD, first guess at the structure, which DFT may not use (16 atoms): 13 s on 4 vCPUs (AMD EPYC).", "r²SCAN single point, 3 runs (16 atoms): from 31 s (36 k-points, spin-polarised) to 36 s (150 k-points) on 4 vCPUs (Intel Xeon), summing to 1.7 min.", "r²SCAN relaxation, 3 runs (16 atoms): from 26 s (24 k-points, 6 steps) to 42 s (36 k-points, 5 steps) on 4 vCPUs (Intel Xeon), summing to 96 s.", "r²SCAN single point with band energies (16 atoms, 36 k-points, bands at 71 k-points): 14 s on 16 vCPUs (Intel Xeon).", "r²SCAN single point with band energies (16 atoms, 36 k-points, bands at 16 k-points): 16 s on 4 vCPUs (Intel Xeon).", "Together these used 19 vCPU-minutes."]}}